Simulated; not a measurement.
{"formula": "LaCu2", "space_group": "P6/mmm", "property": "relaxed structure and ground state", "method": {"name": "PBE0", "program": "dft", "in_general": "The crystal is relaxed with density functional theory in a plane-wave PAW code, using PBE0, a hybrid functional with a quarter of exact exchange, with spin. DFT starts from a learned potential's guess (PET-MAD or PET-OMat) where that lies near the starting structure, and from the starting structure too where the guess goes far. A few collinear magnetic orders are tried wherever a moment survives, and the relaxation keeps the starting symmetry unless such an order lowers it. All this is at 0 K, for perfectly ordered crystals, without zero-point energy, spin–orbit coupling, a Hubbard U or long-range dispersion forces. Here r²SCAN relaxes each crystal first and searches its magnetic orders. PBE0 then relaxes it again on a coarser k-mesh, and its energy is corrected to the usual mesh by the change that r²SCAN shows between the two. In HSE06, where we tested it, that leaves an error of about 2 meV per atom in an insulator, and up to 20 in a metal. Where both functionals give a crystal no moments and a gap of over 0.15 eV, and r²SCAN shows that the coarser mesh displaces its structure, that is corrected in the same way."}, "notes": ["PBE0 began from r²SCAN's result, and ran on a coarser k-mesh. Its energy is corrected to the usual mesh by the change that r²SCAN shows between the two, which in a metal leaves it uncertain by 5 to 20 meV per atom."], "structure": {"cell": {"a": 4.364, "c": 3.854}, "sites": [["La", "1a", 0, 0, 0], ["Cu", "2d", "1/3", "2/3", 0.5]], "relaxed_in": "PBE0", "starting_structure": "a measured one from the Crystallography Open Database", "before_relaxation": {"space_group": "P6/mmm", "cell": {"a": 4.345, "c": 3.819}, "sites": [["La", "1a", 0, 0, 0], ["Cu", "2d", "1/3", "2/3", 0.5]]}}, "values": {"volume_Å3_per_atom": 21.18, "density_g_per_cm3": 6.95, "formation_energy_eV_per_atom": -0.206, "band_gap_eV": 0.0, "magnetic_order": "none"}, "measured": ["Measured at an unlisted temperature: a = 4.345 Å and c = 3.819 Å (Cirafici and Palenzona, Journal of the Less-Common Metals 53, 199, 1977; COD 1524225). The relaxed volume is 1.8% larger."], "notes_on_the_results": {"notes": ["Relaxed LaCu₂: space group P6/mmm, 3 atoms in the primitive cell, 21.18 Å³ per atom, 6.95 g/cm³", "Neighbours: La has 12 Cu at 3.17 Å and 2 La at 3.85 Å. Cu has 3 Cu at 2.52 Å and 6 La at 3.17 Å.", "Formation energy: −0.206 eV per atom, from double hcp La (space group P6_3/mmc) and fcc Cu (space group Fm-3m).", "Magnetism: no moments. No lower state with moments came from a search in r²SCAN.", "r²SCAN had relaxed the crystal to 20.64 Å³ per atom.", "Band gap (PBE0): none, so it is a metal."]}, "run_times": {"this_calculation": ["r²SCAN single point, 12 runs: from 2 s (3 atoms, 640 k-points, light settings) to 25 s (3 atoms, 576 k-points, spin-polarised, light settings) on 4 vCPUs, summing to 2.4 min.", "r²SCAN relaxation (3 atoms, 810 k-points, 5 steps): 33 s on 4 vCPUs (Intel Xeon).", "r²SCAN relaxation (3 atoms, 4,352 k-points, 5 steps): 18 s on 16 vCPUs (AMD EPYC).", "PBE0 relaxation (3 atoms, 392 k-points, 4 steps): 62 s on 16 vCPUs (AMD EPYC).", "Together these used 33 vCPU-minutes."]}}